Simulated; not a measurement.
{"formula": "OsC3O3Cl2", "space_group": "C2/m", "property": "relaxed structure and formation energy", "method": {"name": "r²SCAN+rVV10", "program": "dft", "known_error": "On crystals of molecules or chains in our tests, it missed measured formation enthalpies by 0.07 eV per atom and volumes by 3% on average. Its competing phases and elements may have used any of our builds. Put on one zero, their energies agreed within 0.13 meV per atom in nine of ten, but about one magnetic run in fifty ended in another state."}, "notes": ["A learned potential took the relaxation's first steps, and DFT finished it. No distortion of lower symmetry was looked for, except any that an order of spins or orbitals brings, so the crystal may be unstable against one.", "The values with spin–orbit coupling rest on a further run, with no atom moved. All the others leave it out.", "The hull is built from a list of measured and predicted phases of these elements, in the same method. Most of those were relaxed by a learned potential and then loosely by DFT, which in a few left the potential's cell as it was.", "In our tests the cohesive energies of 22 transition metals missed by 0.4 eV per atom on average, and a compound carries its elements' errors in proportion.", "The cohesive energy is relative to free atoms, and not to free molecules.", "A label such as C1 counts that element's sites, in the structure's order.", "The formation energy is relative to hcp Os, graphite, O₂ molecules and Cl₂ molecules.", "Our list of phases has no other structure of this formula, so none was compared.", "In a crystal of molecules, the gap in r²SCAN+rVV10 was typically 35 to 45% narrower than by G₀W₀ in our tests."], "values": {"formation_energy_eV_per_atom": -0.877, "energy_above_hull_meV_per_atom": 29, "cohesive_energy_eV_per_atom": 5.64, "band_gap_eV": 3.12, "gap_is_direct": true, "least_direct_gap_eV": 3.12, "density_g_per_cm3": 3.58, "volume_Å3_per_atom": 17.78, "magnetic_order": "none", "formation_energy_with_spin_orbit_eV_per_atom": -0.871, "band_gap_with_spin_orbit_eV": 3.05, "least_direct_gap_with_spin_orbit_eV": 3.05, "dimensions_of_bonding": 0, "is_polar": false, "nearest_neighbours_Å": {"C–O": 1.14, "Os–C": 1.88, "Os–Cl": 2.42}, "neighbours": {"Os": "3 C (2 at 1.88 and 1 at 1.91 Å) and 3 Cl (1 at 2.42 and 2 at 2.46 Å) [OsC₃Cl₃ octahedron, angles 83 to 92°]", "C1 and C2": "1 O at 1.14 Å and 1 Os at 1.88 to 1.91 Å (O–C–Os 176 to 179°)", "O1 and O2": "1 C at 1.14 Å", "Cl1": "2 Os at 2.46 Å (97° apart)", "Cl2": "1 Os at 2.42 Å"}, "shortest_distances_of_other_pairs_Å": {"Os–Os": 3.68}, "lowest_mixture_of_other_formulas": [{"formula": "OsC2O2Cl2", "space_group": "C2/c", "share_of_atoms": 0.778, "formation_energy_eV_per_atom": -0.869, "structure_is_from": "our own calculations"}, {"formula": "CO2", "space_group": "Pa-3", "share_of_atoms": 0.167, "formation_energy_eV_per_atom": -1.384, "structure_is_from": "the Materials Project"}, {"formula": "C", "share_of_atoms": 0.056}], "energy_above_that_mixture_meV_per_atom": 29}, "structure": {"cell": {"a": 10.194, "b": 7.151, "c": 9.109, "beta": 105.38}, "sites": [["Os", "4i", 0.062, 0, 0.2088], ["C", "4i", 0.2472, 0, 0.2019], ["C", "8j", 0.0963, 0.1894, 0.3571], ["O", "4i", 0.3598, 0, 0.2061], ["O", "8j", 0.1144, 0.3059, 0.4455], ["Cl", "4g", 0, 0.2287, 0], ["Cl", "4i", 0.1749, 0, 0.7886]], "relaxed_in": "r²SCAN+rVV10", "before_relaxation": {"source": "a guess, made by putting other elements into another crystal's structure, and relaxing or resizing it with learned potentials", "space_group": "C2/m", "cell": {"a": 10.6, "b": 7.352, "c": 9.373, "beta": 107.08}, "sites": [["Os", "4i", 0.0629, 0, 0.2069], ["C", "4i", 0.2413, 0, 0.2011], ["C", "8j", 0.0978, 0.1857, 0.3516], ["O", "4i", 0.3494, 0, 0.2054], ["O", "8j", 0.1128, 0.3005, 0.4358], ["Cl", "4g", 0, 0.2218, 0], ["Cl", "4i", 0.1647, 0, 0.7912]]}}, "notes_on_the_results": {"notes": ["Through its 3 Cl, Os shares an edge with 1 Os. That count leaves out C and O.", "The strongest bonds, judged by their lengths, form separate Os₂C₆O₆Cl₄ groups, and the shortest contact between those is O–O at 2.77 Å.", "No moments survive from a start with parallel spins.", "The band gap is direct, at the zone-boundary point k = (0, 0, 0.5). The valence bands are as high at Γ, to within 0.01 eV. Here k is in the reciprocal axes of the conventional cell."]}, "run_times": {"relaxation_and_ground_state": ["The learned potential PET-MAD, first guess at the structure, which DFT may not use (18 atoms): 7 s on 4 vCPUs (AMD EPYC).", "r²SCAN+rVV10 single point (18 atoms, 30 k-points, spin-polarised): 11 s on 16 vCPUs (Intel Xeon).", "r²SCAN+rVV10 single point (18 atoms, 24 k-points): 8 s on 4 vCPUs (Intel Xeon).", "r²SCAN+rVV10 relaxation, 2 runs (18 atoms): 18 s (128 k-points, 2 steps) and 28 s (30 k-points, 11 steps) on 16 vCPUs (Intel Xeon).", "r²SCAN+rVV10 single point with band energies, 2 runs (18 atoms, 30 k-points): 8 s (bands at 26 k-points) and 14 s (bands at 75 k-points) on 16 vCPUs (Intel Xeon).", "r²SCAN+rVV10+SOC single point with band energies (18 atoms, 24 k-points, bands at 12 k-points): 11 s on 16 vCPUs (Intel Xeon).", "Together these used 25 vCPU-minutes."]}}